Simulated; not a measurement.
{"series": "A free film of Hf0.5Zr0.5O2, 6 layers of cations thick, with 4 in each, at its crystal's own lattice, doped with 1 × (1 N for O and 1 F for O) in the cell", "what_changes": "the phase and its face", "about": "These values are gathered from the members' own records, and the series may have further members that aren't given here. A pair of members is compared in the methods that have both. The methods disagree on it if two put it in opposite orders, each by more than any stated margin, and it's otherwise too close to tell if one is within that margin. Signs are counted likewise. A percentage is null where the mean size is within the margin. Agreement between methods doesn't show that they're right.", "quantities": [{"quantity": "the segregation energy from the middle to the top layer, in eV for each atom of the first-named dopant", "methods_and_checks": ["Single points, in VASP unless another code is named, on r²SCAN+rVV10 structures that the learned potential PET-MAD searched, at 0 K with static nuclei. One-shot HSE06 is HSE06's energy and levels on r²SCAN+rVV10's orbitals, without self-consistency. Each member is in the lowest form that was found to keep its phase and its dopants' depth, and their sites in those needn't be alike. r²SCAN+rVV10's segregation energies, against 4 estimated from annealed surfaces (Y in ZrO2 and Al2O3, Ca in MgO and Mg in Al2O3): 143% off on average (our mark is 50%), and 3 are too large in size; 4 of 4 have the right sign. This missed our marks. Their trends across dopants, and the solution energies, are unchecked. A search with twice the effort, from another seed, found a lower form, by over 0.05 eV a cell, in 3 of 35 of the dopants' depths that keep their phase. The largest gain was 1.05 eV a cell, or 70% of their mean solution energy."], "members": [{"member": "monoclinic (P2₁/c), (-111)", "r²SCAN+rVV10": -0.713, "r²SCAN": -0.692, "PBEsol": -0.694, "LDA": -0.652, "one-shot HSE06": -0.699}, {"member": "monoclinic (P2₁/c), (001)", "note": "Its record lists doubts.", "r²SCAN+rVV10": -0.866, "r²SCAN": -0.874, "PBEsol": -0.903, "LDA": -0.853, "one-shot HSE06": -0.99}, {"member": "polar orthorhombic (Pca2₁), (001), with 2 × (OH⁻ added on the polarisation's positive face and H⁺ added on its negative one)", "note": "Its record lists doubts. Its top is the polarisation's negative face.", "r²SCAN+rVV10": -1.677, "r²SCAN": -1.641, "PBEsol": -1.603, "LDA": -1.65, "one-shot HSE06": -1.578}, {"member": "polar orthorhombic (Pca2₁), (100)", "note": "Its record lists doubts.", "r²SCAN+rVV10": -0.832, "r²SCAN": -0.801, "PBEsol": -0.831, "LDA": -0.874, "one-shot HSE06": -0.869}, {"member": "tetragonal (P4₂/nmc), (101)", "note": "Its record lists doubts. With the dopants in the middle, a lower form only narrowly fails our mark for keeping the phase, so no value here counts from there."}], "agreement": {"margin": 0.03, "all methods": {"on_each_member's_sign": {"agree": 4, "disagree": 0}, "on_each_pair's_order": {"agree": 5, "disagree": 0, "too_close_to_tell": 1}}, "r²SCAN against r²SCAN+rVV10": {"on_each_member's_sign": {"agree": 4, "disagree": 0}, "on_each_pair's_order": {"agree": 6, "disagree": 0}, "mean_difference": 0.02, "mean_absolute_difference_as_percent_of_the_mean_size": 2.3, "mean_absolute_difference_in_changes_between_members_as_percent_of_their_mean_size": 4.9}, "PBEsol against r²SCAN+rVV10": {"on_each_member's_sign": {"agree": 4, "disagree": 0}, "on_each_pair's_order": {"agree": 6, "disagree": 0}, "mean_difference": 0.0143, "mean_absolute_difference_as_percent_of_the_mean_size": 3.2, "mean_absolute_difference_in_changes_between_members_as_percent_of_their_mean_size": 12.0}, "LDA against r²SCAN+rVV10": {"on_each_member's_sign": {"agree": 4, "disagree": 0}, "on_each_pair's_order": {"agree": 5, "disagree": 0, "too_close_to_tell": 1}, "mean_difference": 0.0148, "mean_absolute_difference_as_percent_of_the_mean_size": 3.5, "mean_absolute_difference_in_changes_between_members_as_percent_of_their_mean_size": 11.0}, "one-shot HSE06 against r²SCAN+rVV10": {"on_each_member's_sign": {"agree": 4, "disagree": 0}, "on_each_pair's_order": {"agree": 6, "disagree": 0}, "mean_difference": -0.012, "mean_absolute_difference_as_percent_of_the_mean_size": 6.7, "mean_absolute_difference_in_changes_between_members_as_percent_of_their_mean_size": 24.6}}}, {"quantity": "the segregation energy from the middle to the second layer, in eV for each atom of the first-named dopant", "methods_and_checks": ["Single points, in VASP unless another code is named, on r²SCAN+rVV10 structures that the learned potential PET-MAD searched, at 0 K with static nuclei. One-shot HSE06 is HSE06's energy and levels on r²SCAN+rVV10's orbitals, without self-consistency. Each member is in the lowest form that was found to keep its phase and its dopants' depth, and their sites in those needn't be alike. r²SCAN+rVV10's segregation energies, against 4 estimated from annealed surfaces (Y in ZrO2 and Al2O3, Ca in MgO and Mg in Al2O3): 143% off on average (our mark is 50%), and 3 are too large in size; 4 of 4 have the right sign. This missed our marks. Their trends across dopants, and the solution energies, are unchecked. A search with twice the effort, from another seed, found a lower form, by over 0.05 eV a cell, in 3 of 35 of the dopants' depths that keep their phase. The largest gain was 1.05 eV a cell, or 70% of their mean solution energy."], "members": [{"member": "monoclinic (P2₁/c), (-111)", "r²SCAN+rVV10": -0.157, "r²SCAN": -0.15, "PBEsol": -0.131, "LDA": -0.144, "one-shot HSE06": -0.137}, {"member": "monoclinic (P2₁/c), (001)", "note": "Its record lists doubts.", "r²SCAN+rVV10": -0.009, "r²SCAN": -0.011, "PBEsol": -0.002, "LDA": 0.019, "one-shot HSE06": -0.011}, {"member": "polar orthorhombic (Pca2₁), (100)", "note": "Its record lists doubts.", "r²SCAN+rVV10": -0.092, "r²SCAN": -0.076, "PBEsol": -0.095, "LDA": -0.107, "one-shot HSE06": -0.082}, {"member": "tetragonal (P4₂/nmc), (101)", "note": "Its record lists doubts. With the dopants in the middle, a lower form only narrowly fails our mark for keeping the phase, so no value here counts from there."}], "agreement": {"margin": 0.03, "all methods": {"on_each_member's_sign": {"agree": 2, "disagree": 0, "too_close_to_tell": 1}, "on_each_pair's_order": {"agree": 3, "disagree": 0}}, "r²SCAN against r²SCAN+rVV10": {"on_each_member's_sign": {"agree": 2, "disagree": 0, "too_close_to_tell": 1}, "on_each_pair's_order": {"agree": 3, "disagree": 0}, "mean_difference": 0.007, "mean_absolute_difference_as_percent_of_the_mean_size": 9.7, "mean_absolute_difference_in_changes_between_members_as_percent_of_their_mean_size": 12.2}, "PBEsol against r²SCAN+rVV10": {"on_each_member's_sign": {"agree": 2, "disagree": 0, "too_close_to_tell": 1}, "on_each_pair's_order": {"agree": 3, "disagree": 0}, "mean_difference": 0.01, "mean_absolute_difference_as_percent_of_the_mean_size": 14.0, "mean_absolute_difference_in_changes_between_members_as_percent_of_their_mean_size": 19.6}, "LDA against r²SCAN+rVV10": {"on_each_member's_sign": {"agree": 2, "disagree": 0, "too_close_to_tell": 1}, "on_each_pair's_order": {"agree": 3, "disagree": 0}, "mean_difference": 0.00867, "mean_absolute_difference_as_percent_of_the_mean_size": 21.7, "mean_absolute_difference_in_changes_between_members_as_percent_of_their_mean_size": 29.1}, "one-shot HSE06 against r²SCAN+rVV10": {"on_each_member's_sign": {"agree": 2, "disagree": 0, "too_close_to_tell": 1}, "on_each_pair's_order": {"agree": 3, "disagree": 0}, "mean_difference": 0.00933, "mean_absolute_difference_as_percent_of_the_mean_size": 12.4, "mean_absolute_difference_in_changes_between_members_as_percent_of_their_mean_size": 14.9}}}, {"quantity": "the segregation energy from the second to the top layer, in eV for each atom of the first-named dopant", "methods_and_checks": ["Single points, in VASP unless another code is named, on r²SCAN+rVV10 structures that the learned potential PET-MAD searched, at 0 K with static nuclei. One-shot HSE06 is HSE06's energy and levels on r²SCAN+rVV10's orbitals, without self-consistency. Each member is in the lowest form that was found to keep its phase and its dopants' depth, and their sites in those needn't be alike. r²SCAN+rVV10's segregation energies, against 4 estimated from annealed surfaces (Y in ZrO2 and Al2O3, Ca in MgO and Mg in Al2O3): 143% off on average (our mark is 50%), and 3 are too large in size; 4 of 4 have the right sign. This missed our marks. Their trends across dopants, and the solution energies, are unchecked. A search with twice the effort, from another seed, found a lower form, by over 0.05 eV a cell, in 3 of 35 of the dopants' depths that keep their phase. The largest gain was 1.05 eV a cell, or 70% of their mean solution energy."], "members": [{"member": "monoclinic (P2₁/c), (-111)", "r²SCAN+rVV10": -0.556, "r²SCAN": -0.542, "PBEsol": -0.562, "LDA": -0.508, "one-shot HSE06": -0.563}, {"member": "monoclinic (P2₁/c), (001)", "note": "Its record lists doubts.", "r²SCAN+rVV10": -0.857, "r²SCAN": -0.863, "PBEsol": -0.9, "LDA": -0.872, "one-shot HSE06": -0.979}, {"member": "polar orthorhombic (Pca2₁), (100)", "note": "Its record lists doubts.", "r²SCAN+rVV10": -0.74, "r²SCAN": -0.724, "PBEsol": -0.737, "LDA": -0.767, "one-shot HSE06": -0.786}, {"member": "tetragonal (P4₂/nmc), (101)", "note": "Its record lists doubts. With the dopants in the middle, a lower form only narrowly fails our mark for keeping the phase, so no value here counts from there.", "r²SCAN+rVV10": -0.475, "r²SCAN": -0.362, "PBEsol": -0.547, "LDA": -0.745, "one-shot HSE06": -0.392}], "agreement": {"margin": 0.03, "all methods": {"on_each_member's_sign": {"agree": 4, "disagree": 0}, "on_each_pair's_order": {"agree": 4, "disagree": 1, "too_close_to_tell": 1}}, "r²SCAN against r²SCAN+rVV10": {"on_each_member's_sign": {"agree": 4, "disagree": 0}, "on_each_pair's_order": {"agree": 6, "disagree": 0}, "mean_difference": 0.0343, "mean_absolute_difference_as_percent_of_the_mean_size": 5.7, "mean_absolute_difference_in_changes_between_members_as_percent_of_their_mean_size": 27.0}, "PBEsol against r²SCAN+rVV10": {"on_each_member's_sign": {"agree": 4, "disagree": 0}, "on_each_pair's_order": {"agree": 5, "disagree": 0, "too_close_to_tell": 1}, "mean_difference": -0.0295, "mean_absolute_difference_as_percent_of_the_mean_size": 4.7, "mean_absolute_difference_in_changes_between_members_as_percent_of_their_mean_size": 19.7}, "LDA against r²SCAN+rVV10": {"on_each_member's_sign": {"agree": 4, "disagree": 0}, "on_each_pair's_order": {"agree": 4, "disagree": 1, "too_close_to_tell": 1}, "mean_difference": -0.066, "mean_absolute_difference_as_percent_of_the_mean_size": 13.7, "mean_absolute_difference_in_changes_between_members_as_percent_of_their_mean_size": 72.6}, "one-shot HSE06 against r²SCAN+rVV10": {"on_each_member's_sign": {"agree": 4, "disagree": 0}, "on_each_pair's_order": {"agree": 6, "disagree": 0}, "mean_difference": -0.023, "mean_absolute_difference_as_percent_of_the_mean_size": 9.8, "mean_absolute_difference_in_changes_between_members_as_percent_of_their_mean_size": 49.2}}}, {"quantity": "the solution energy in the middle, against free HF, NH3 and H2O at 0 K, in eV for each atom of the first-named dopant", "methods_and_checks": ["Single points, in VASP unless another code is named, on r²SCAN+rVV10 structures that the learned potential PET-MAD searched, at 0 K with static nuclei. One-shot HSE06 is HSE06's energy and levels on r²SCAN+rVV10's orbitals, without self-consistency. Each member is in the lowest form that was found to keep its phase and its dopants' depth, and their sites in those needn't be alike. r²SCAN+rVV10's segregation energies, against 4 estimated from annealed surfaces (Y in ZrO2 and Al2O3, Ca in MgO and Mg in Al2O3): 143% off on average (our mark is 50%), and 3 are too large in size; 4 of 4 have the right sign. This missed our marks. Their trends across dopants, and the solution energies, are unchecked. A search with twice the effort, from another seed, found a lower form, by over 0.05 eV a cell, in 3 of 35 of the dopants' depths that keep their phase. The largest gain was 1.05 eV a cell, or 70% of their mean solution energy."], "members": [{"member": "monoclinic (P2₁/c), (-111)", "r²SCAN+rVV10": 1.709, "r²SCAN": 1.689, "PBEsol": 1.576, "LDA": 1.597, "one-shot HSE06": 1.58}, {"member": "monoclinic (P2₁/c), (001)", "note": "Its record lists doubts.", "r²SCAN+rVV10": 1.854, "r²SCAN": 1.849, "PBEsol": 1.707, "LDA": 1.729, "one-shot HSE06": 1.759}, {"member": "polar orthorhombic (Pca2₁), (001), with 2 × (OH⁻ added on the polarisation's positive face and H⁺ added on its negative one)", "note": "Its record lists doubts. Its top is the polarisation's negative face.", "r²SCAN+rVV10": 1.803, "r²SCAN": 1.759, "PBEsol": 1.661, "LDA": 1.735, "one-shot HSE06": 1.634}, {"member": "polar orthorhombic (Pca2₁), (100)", "note": "Its record lists doubts.", "r²SCAN+rVV10": 1.975, "r²SCAN": 1.953, "PBEsol": 1.816, "LDA": 1.872, "one-shot HSE06": 1.858}, {"member": "tetragonal (P4₂/nmc), (101)", "note": "Its record lists doubts. With the dopants in the middle, a lower form only narrowly fails our mark for keeping the phase, so no value here counts from there."}], "agreement": {"margin": 0.03, "all methods": {"on_each_member's_sign": {"agree": 4, "disagree": 0}, "on_each_pair's_order": {"agree": 5, "disagree": 0, "too_close_to_tell": 1}}, "r²SCAN against r²SCAN+rVV10": {"on_each_member's_sign": {"agree": 4, "disagree": 0}, "on_each_pair's_order": {"agree": 6, "disagree": 0}, "mean_difference": -0.0228, "mean_absolute_difference_as_percent_of_the_mean_size": 1.2, "mean_absolute_difference_in_changes_between_members_as_percent_of_their_mean_size": 14.0}, "PBEsol against r²SCAN+rVV10": {"on_each_member's_sign": {"agree": 4, "disagree": 0}, "on_each_pair's_order": {"agree": 6, "disagree": 0}, "mean_difference": -0.145, "mean_absolute_difference_as_percent_of_the_mean_size": 7.9, "mean_absolute_difference_in_changes_between_members_as_percent_of_their_mean_size": 9.8}, "LDA against r²SCAN+rVV10": {"on_each_member's_sign": {"agree": 4, "disagree": 0}, "on_each_pair's_order": {"agree": 5, "disagree": 0, "too_close_to_tell": 1}, "mean_difference": -0.102, "mean_absolute_difference_as_percent_of_the_mean_size": 5.6, "mean_absolute_difference_in_changes_between_members_as_percent_of_their_mean_size": 21.2}, "one-shot HSE06 against r²SCAN+rVV10": {"on_each_member's_sign": {"agree": 4, "disagree": 0}, "on_each_pair's_order": {"agree": 6, "disagree": 0}, "mean_difference": -0.128, "mean_absolute_difference_as_percent_of_the_mean_size": 6.9, "mean_absolute_difference_in_changes_between_members_as_percent_of_their_mean_size": 27.6}}}, {"quantity": "the solution energy in the top layer, against free HF, NH3 and H2O at 0 K, in eV for each atom of the first-named dopant", "methods_and_checks": ["Single points, in VASP unless another code is named, on r²SCAN+rVV10 structures that the learned potential PET-MAD searched, at 0 K with static nuclei. One-shot HSE06 is HSE06's energy and levels on r²SCAN+rVV10's orbitals, without self-consistency. Each member is in the lowest form that was found to keep its phase and its dopants' depth, and their sites in those needn't be alike. r²SCAN+rVV10's segregation energies, against 4 estimated from annealed surfaces (Y in ZrO2 and Al2O3, Ca in MgO and Mg in Al2O3): 143% off on average (our mark is 50%), and 3 are too large in size; 4 of 4 have the right sign. This missed our marks. Their trends across dopants, and the solution energies, are unchecked. A search with twice the effort, from another seed, found a lower form, by over 0.05 eV a cell, in 3 of 35 of the dopants' depths that keep their phase. The largest gain was 1.05 eV a cell, or 70% of their mean solution energy."], "members": [{"member": "monoclinic (P2₁/c), (-111)", "r²SCAN+rVV10": 0.995, "r²SCAN": 0.997, "PBEsol": 0.882, "LDA": 0.945, "one-shot HSE06": 0.88}, {"member": "monoclinic (P2₁/c), (001)", "note": "Its record lists doubts.", "r²SCAN+rVV10": 0.988, "r²SCAN": 0.975, "PBEsol": 0.804, "LDA": 0.876, "one-shot HSE06": 0.769}, {"member": "polar orthorhombic (Pca2₁), (001), with 2 × (OH⁻ added on the polarisation's positive face and H⁺ added on its negative one)", "note": "Its record lists doubts. Its top is the polarisation's negative face.", "r²SCAN+rVV10": 0.126, "r²SCAN": 0.118, "PBEsol": 0.058, "LDA": 0.085, "one-shot HSE06": 0.056}, {"member": "polar orthorhombic (Pca2₁), (100)", "note": "Its record lists doubts.", "r²SCAN+rVV10": 1.144, "r²SCAN": 1.153, "PBEsol": 0.985, "LDA": 0.998, "one-shot HSE06": 0.99}, {"member": "tetragonal (P4₂/nmc), (101)", "note": "Its record lists doubts. With the dopants in the middle, a lower form only narrowly fails our mark for keeping the phase, so no value here counts from there.", "r²SCAN+rVV10": 1.084, "r²SCAN": 1.071, "PBEsol": 0.903, "LDA": 0.942, "one-shot HSE06": 0.891}], "agreement": {"margin": 0.03, "all methods": {"on_each_member's_sign": {"agree": 5, "disagree": 0}, "on_each_pair's_order": {"agree": 8, "disagree": 0, "too_close_to_tell": 2}}, "r²SCAN against r²SCAN+rVV10": {"on_each_member's_sign": {"agree": 5, "disagree": 0}, "on_each_pair's_order": {"agree": 9, "disagree": 0, "too_close_to_tell": 1}, "mean_difference": -0.0046, "mean_absolute_difference_as_percent_of_the_mean_size": 1.0, "mean_absolute_difference_in_changes_between_members_as_percent_of_their_mean_size": 2.8}, "PBEsol against r²SCAN+rVV10": {"on_each_member's_sign": {"agree": 5, "disagree": 0}, "on_each_pair's_order": {"agree": 8, "disagree": 0, "too_close_to_tell": 2}, "mean_difference": -0.141, "mean_absolute_difference_as_percent_of_the_mean_size": 16.3, "mean_absolute_difference_in_changes_between_members_as_percent_of_their_mean_size": 14.1}, "LDA against r²SCAN+rVV10": {"on_each_member's_sign": {"agree": 5, "disagree": 0}, "on_each_pair's_order": {"agree": 8, "disagree": 0, "too_close_to_tell": 2}, "mean_difference": -0.0982, "mean_absolute_difference_as_percent_of_the_mean_size": 11.3, "mean_absolute_difference_in_changes_between_members_as_percent_of_their_mean_size": 14.2}, "one-shot HSE06 against r²SCAN+rVV10": {"on_each_member's_sign": {"agree": 5, "disagree": 0}, "on_each_pair's_order": {"agree": 8, "disagree": 0, "too_close_to_tell": 2}, "mean_difference": -0.15, "mean_absolute_difference_as_percent_of_the_mean_size": 17.3, "mean_absolute_difference_in_changes_between_members_as_percent_of_their_mean_size": 17.6}}}, {"quantity": "the change in the top's vacuum level over the bottom's, with the dopants in the top layer, in eV", "methods_and_checks": [{"for": ["monoclinic (P2₁/c), (-111)", "monoclinic (P2₁/c), (001)", "polar orthorhombic (Pca2₁), (100)", "tetragonal (P4₂/nmc), (101)"], "about": "Single points, in VASP unless another code is named, on r²SCAN+rVV10 structures that the learned potential PET-MAD searched, at 0 K with static nuclei. One-shot HSE06 is HSE06's energy and levels on r²SCAN+rVV10's orbitals, without self-consistency. Each member is in the lowest form that was found to keep its phase and its dopants' depth, and their sites in those needn't be alike. It hasn't been checked against measurements. A search with twice the effort, from another seed, found a lower form, by over 0.05 eV a cell, in 3 of 35 of the dopants' depths that keep their phase. The largest gain was 1.05 eV a cell, or 70% of their mean solution energy. A doped film often has several nearly tied forms, and which is lowest can change the vacuum's step by 1 eV, or as much as its whole size."}, {"for": ["polar orthorhombic (Pca2₁), (001), with 2 × (OH⁻ added on the polarisation's positive face and H⁺ added on its negative one)"], "about": "Single points, in VASP unless another code is named, on r²SCAN+rVV10 structures that the learned potential PET-MAD searched, at 0 K with static nuclei. One-shot HSE06 is HSE06's energy and levels on r²SCAN+rVV10's orbitals, without self-consistency. Each member is in the lowest form that was found to keep its phase and its dopants' depth, and their sites in those needn't be alike. It hasn't been checked against measurements. A search with twice the effort, from another seed, found a lower form, by over 0.05 eV a cell, in 3 of 35 of the dopants' depths that keep their phase. The largest gain was 1.05 eV a cell, or 70% of their mean solution energy. With hydrogen on the faces, the levels depend on which of several nearly tied arrangements is lowest. In 33 of our first 94 watered films with several forms, those within 0.1 eV of each other differed by over 0.5 eV in the vacuum's step, and by up to 1.9 eV, or 30% of an ionisation energy. A doped film often has several nearly tied forms, and which is lowest can change the vacuum's step by 1 eV, or as much as its whole size."}], "members": [{"member": "monoclinic (P2₁/c), (-111)", "r²SCAN+rVV10": -0.37, "r²SCAN": -0.37, "PBEsol": -0.34, "LDA": -0.33}, {"member": "monoclinic (P2₁/c), (001)", "note": "Its record lists doubts. "}, {"member": "polar orthorhombic (Pca2₁), (001), with 2 × (OH⁻ added on the polarisation's positive face and H⁺ added on its negative one)", "note": "Its record lists doubts. Its top is the polarisation's negative face.", "r²SCAN+rVV10": 0.84, "r²SCAN": 0.85, "PBEsol": 0.83, "LDA": 0.85}, {"member": "polar orthorhombic (Pca2₁), (100)", "note": "Its record lists doubts.", "r²SCAN+rVV10": -0.39, "r²SCAN": -0.38, "PBEsol": -0.36, "LDA": -0.35}, {"member": "tetragonal (P4₂/nmc), (101)", "note": "Its record lists doubts. With the dopants in the middle, a lower form only narrowly fails our mark for keeping the phase, so no value here counts from there.", "r²SCAN+rVV10": -0.24, "r²SCAN": -0.23, "PBEsol": -0.21, "LDA": -0.2}]}]}